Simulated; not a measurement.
{"formula": "Ba6Sc2W3O18", "space_group": "R-3m", "property": "relaxed structure and formation energy", "method": {"name": "r²SCAN", "program": "dft", "known_error": "On oxides and halides in our tests, it missed measured formation enthalpies by 0.07 eV per atom and volumes by 1% on average. Its competing phases and elements may have used one too. Put on one zero, their energies agreed within 0.13 meV per atom in nine of ten, but about one magnetic run in fifty ended in another state."}, "notes": ["A learned potential took the relaxation's first steps, and DFT finished it. No distortion of lower symmetry was looked for, except any that an order of spins or orbitals brings, so the crystal may be unstable against one.", "The values with spin–orbit coupling rest on a further run, with no atom moved. All the others leave it out.", "The hull is built from a list of measured and predicted phases of these elements, in the same method. Most of those were relaxed by a learned potential and then loosely by DFT, which in a few left the potential's cell as it was.", "In our tests the cohesive energies of 22 transition metals missed by 0.4 eV per atom on average, and a compound carries its elements' errors in proportion.", "A label such as Ba1 counts that element's sites, in the structure's order.", "The formation energy is relative to bcc Ba, hcp Sc (ferromagnetic in r²SCAN, unlike the real metal; the moments lower that metal by about 40 meV per Sc atom), bcc W and O₂ molecules.", "Our list of phases has no other structure of this formula, so none was compared.", "In a wide-gap oxide of Ti, V, Nb, Ta, Mo or W, the gap in r²SCAN is typically 0 to 15% below the measured edge of absorption, by our tests."], "structure": {"cell": {"a": 5.783, "c": 42.247}, "sites": [["Ba", "6c", 0, 0, 0.0858], ["Ba", "6c", 0, 0, 0.1883], ["Ba", "6c", 0, 0, 0.3627], ["Sc", "6c", 0, 0, 0.2752], ["W", "3a", 0, 0, 0], ["W", "6c", 0, 0, 0.4477], ["O", "18h", 0.1581, 0.8419, 0.9738], ["O", "18h", 0.1593, 0.8407, 0.4169], ["O", "18h", 0.1588, 0.8412, 0.5309]], "relaxed_in": "r²SCAN", "before_relaxation": {"source": "a guess, made by putting other elements into another crystal's structure, and relaxing or resizing it with learned potentials", "space_group": "R-3m", "cell": {"a": 5.784, "c": 42.309}, "sites": [["Ba", "6c", 0, 0, 0.0859], ["Ba", "6c", 0, 0, 0.1883], ["Ba", "6c", 0, 0, 0.3625], ["Sc", "6c", 0, 0, 0.2753], ["W", "3a", 0, 0, 0], ["W", "6c", 0, 0, 0.4474], ["O", "18h", 0.158, 0.842, 0.9739], ["O", "18h", 0.1593, 0.8407, 0.4167], ["O", "18h", 0.1587, 0.8413, 0.5311]]}}, "values": {"formation_energy_eV_per_atom": -3.146, "energy_above_hull_meV_per_atom": 0, "cohesive_energy_eV_per_atom": 6.43, "band_gap_eV": 3.14, "gap_is_direct": false, "least_direct_gap_eV": 3.15, "density_g_per_cm3": 7.14, "volume_Å3_per_atom": 14.06, "magnetic_order": "none", "formation_energy_with_spin_orbit_eV_per_atom": -3.14, "band_gap_with_spin_orbit_eV": 3.06, "least_direct_gap_with_spin_orbit_eV": 3.06, "dimensions_of_bonding": 3, "is_polar": false, "nearest_neighbours_Å": {"W–O": 1.83, "Sc–O": 2.05, "Ba–O": 2.74}, "neighbours": {"Ba1 and Ba3": "12 O at 2.74 to 2.98 Å [BaO₁₂ cuboctahedron]", "Ba2": "12 O (3 at 2.83, 6 at 2.92 and 3 at 3.13 Å) [BaO₁₂ anticuboctahedron]", "Sc": "6 O (3 at 2.05 and 3 at 2.21 Å) [ScO₆ octahedron, angles 87 to 95°]", "W1": "6 O at 1.93 Å [WO₆ octahedron]", "W2": "6 O (3 at 1.83 and 3 at 2.06 Å) [WO₆ octahedron, uneven bonds, angles 84 to 98°]", "O1 and O2": "1 W at 1.93 to 2.06 Å, 1 Sc at 2.05 to 2.21 Å (W–O–Sc 172 to 177°) and 4 Ba at 2.79 to 3.13 Å", "O3": "1 W at 1.83 Å and 4 Ba (1 at 2.74, 1 at 2.83 and 2 at 2.92 Å)"}, "shortest_distances_of_other_pairs_Å": {"Ba–Sc": 3.54, "Ba–W": 3.55, "Ba–Ba": 3.81}, "lowest_mixture_of_other_formulas": [{"formula": "Ba3Sc2WO9", "space_group": "P-3m1", "share_of_atoms": 0.517, "formation_energy_eV_per_atom": -3.325, "structure_is_from": "our own calculations"}, {"formula": "Ba3W2O9", "space_group": "R-3c", "share_of_atoms": 0.483, "formation_energy_eV_per_atom": -2.919, "structure_is_from": "the Materials Project"}], "energy_above_that_mixture_meV_per_atom": -17}, "notes_on_the_results": {"notes": ["Through its 12 O, Ba1 shares faces with 7 Ba, 3 Sc and 4 W, and corners with 9 Ba. Through its 12 O, Ba2 shares faces with 7 Ba, 1 Sc and 3 W, and corners with 9 Ba and 3 W. Through its 12 O, Ba3 shares faces with 6 Ba, 4 Sc and 4 W, and corners with 12 Ba. Through its 6 O, Sc shares faces with 8 Ba, and corners with 6 W. Through its 6 O, W1 shares faces with 8 Ba, and corners with 6 Sc. Through its 6 O, W2 shares faces with 7 Ba, and corners with 3 Ba and 3 Sc.", "The relaxed crystal is itself among the listed phases, one built by analogy with a form of Ba₆Lu₂W₃O₁₈.", "No moments survive from a start with parallel spins.", "The band gap is indirect, from Γ to the zone-boundary point k = (0.5, 0, 0.5). The least direct gap lies at Γ. Here k is in the reciprocal axes of the conventional cell."]}, "run_times": {"relaxation_and_ground_state": ["The learned potential PET-MAD, first guess at the structure, which DFT may not use (29 atoms): 14 s on 4 vCPUs (Intel Xeon).", "r²SCAN single point, 3 runs (29 atoms): from 10 s (16 k-points) to 24 s (32 k-points, spin-polarised) on 4 vCPUs (AMD EPYC), summing to 55 s.", "r²SCAN relaxation (29 atoms, 32 k-points, 7 steps): 12 s on 16 vCPUs (AMD EPYC).", "r²SCAN single point with band energies, 2 runs (29 atoms, 32 k-points): 14 s (bands at 30 k-points) and 19 s (bands at 36 k-points) on 16 vCPUs (AMD EPYC).", "r²SCAN+SOC single point with band energies (29 atoms, 16 k-points, bands at 7 k-points): 17 s on 16 vCPUs (AMD EPYC).", "Together these used 21 vCPU-minutes."]}}